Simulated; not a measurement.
{"formula": "SnSbSe3", "space_group": "P2_1/m", "property": "relaxed structure and formation energy", "method": {"name": "r²SCAN+rVV10", "program": "dft", "known_error": "On layered crystals in our tests, it missed measured formation enthalpies by 0.08 eV per atom and volumes by 1.9% on average. Its competing phases and elements may have used any of our builds. Put on one zero, their energies agreed within 0.13 meV per atom in nine of ten, but about one magnetic run in fifty ended in another state."}, "notes": ["The values with spin–orbit coupling rest on a further run, with no atom moved. All the others leave it out.", "The hull is built from a list of measured and predicted phases of these elements, in the same method. Most of those were relaxed by a learned potential and then loosely by DFT, which in a few left the potential's cell as it was.", "The states at the Fermi level are averaged over about 0.1 eV.", "A label such as Se1 counts that element's sites, in the structure's order.", "The formation energy is relative to grey Sn, rhombohedral Sb and trigonal Se."], "caution": "Some of these results are doubtful; see the notes after them.", "values": {"formation_energy_eV_per_atom": -0.328, "energy_above_hull_meV_per_atom": 45, "cohesive_energy_eV_per_atom": 3.2, "band_gap_eV": 0.0, "states_at_fermi_level_per_eV_per_atom": 0.47, "unenhanced_sommerfeld_coefficient_mJ_per_K2_per_mol_of_atoms": 1.11, "density_g_per_cm3": 5.93, "volume_Å3_per_atom": 26.73, "magnetic_order": "none", "formation_energy_with_spin_orbit_eV_per_atom": -0.32, "band_gap_with_spin_orbit_eV": 0.0, "states_at_fermi_level_with_spin_orbit_per_eV_per_atom": 0.47, "dimensions_of_bonding": 2, "is_polar": false, "nearest_neighbours_Å": {"Sb–Se": 2.74, "Sn–Se": 2.78}, "neighbours": {"Sn": "6 Se at 2.78 to 2.93 Å [SnSe₆ octahedron, angles 86 to 92°]", "Sb": "6 Se at 2.74 to 3.00 Å [SbSe₆ octahedron, angles 83 to 94°]", "Se1": "1 Sb at 2.74 Å and 2 Sn at 2.78 Å", "Se2": "2 Sb at 2.76 Å and 1 Sn at 2.80 Å", "Se3": "3 Sn (1 at 2.92 and 2 at 2.93 Å) and 3 Sb (1 at 2.99 and 2 at 3.00 Å)"}, "shortest_distances_of_other_pairs_Å": {"Sn–Sb": 3.97, "Sn–Sn": 3.99, "Sb–Sb": 3.99}, "lowest_mixture_of_other_formulas": [{"formula": "Sb2Se3", "space_group": "Pnma", "share_of_atoms": 0.5, "formation_energy_eV_per_atom": -0.289, "structure_is_from": "the Materials Project"}, {"formula": "SnSe2", "space_group": "P-3m1", "share_of_atoms": 0.3, "formation_energy_eV_per_atom": -0.443, "structure_is_from": "the Materials Project"}, {"formula": "SnSe", "space_group": "Pnma", "share_of_atoms": 0.2, "formation_energy_eV_per_atom": -0.478, "structure_is_from": "the Materials Project"}], "energy_above_that_mixture_meV_per_atom": 45}, "structure": {"cell": {"a": 6.93, "b": 3.993, "c": 9.661, "beta": 90.39}, "sites": [["Sn", "2e", 0.0813, 0.25, 0.1878], ["Sb", "2e", 0.4135, 0.25, 0.8027], ["Se", "2e", 0.0792, 0.25, 0.6496], ["Se", "2e", 0.4161, 0.25, 0.3517], ["Se", "2e", 0.7504, 0.25, 0.9983]], "relaxed_in": "r²SCAN+rVV10", "before_relaxation": {"source": "a calculated one from the Alexandria database", "space_group": "P2_1/m", "cell": {"a": 7.015, "b": 4.058, "c": 9.94, "beta": 92.09}, "sites": [["Sn", "2e", 0.0903, 0.25, 0.1845], ["Sb", "2e", 0.4048, 0.25, 0.8066], ["Se", "2e", 0.0639, 0.25, 0.6568], ["Se", "2e", 0.4326, 0.25, 0.3448], ["Se", "2e", 0.7483, 0.25, 0.9996]]}}, "notes_on_the_results": {"notes": ["DFT reaches this structure both by itself and after a learned potential has taken the relaxation's first steps. No distortion of lower symmetry was looked for, except any that an order of spins or orbitals brings, so the crystal may be unstable against one.", "Through its 6 Se, Sn shares edges with 4 Sn and 5 Sb, and corners with 3 Sb. Through its 6 Se, Sb shares edges with 5 Sn and 4 Sb, and corners with 3 Sn.", "The strongest bonds, judged by their lengths, form layers, and the shortest contact between those is Se–Se at 3.67 Å.", "Learned potentials relaxed some other structures of this formula and put them higher, and DFT didn't calculate them, so one may still be lower.", "No lower state came from starting with parallel or opposed spins."]}, "run_times": {"relaxation_and_ground_state": ["The learned potential PET-MAD, first guess at the structure, which DFT may not use (10 atoms): 14 s on 4 vCPUs (AMD EPYC).", "r²SCAN+rVV10 single point, 5 runs (10 atoms): from 12 s (120 k-points, light settings) to 22 s (36 k-points, spin-polarised) on 4 vCPUs (AMD EPYC), summing to 79 s.", "r²SCAN+rVV10 single point, 7 runs (spin-polarised, light settings): from 9 s to 20 s (both of those: 10 atoms, 120 k-points) on 16 vCPUs (AMD EPYC), summing to 1.7 min.", "r²SCAN+rVV10 relaxation, 4 runs (10 atoms): from 9 s (60 k-points, 5 steps) to 35 s (336 k-points, 5 steps) on 16 vCPUs (AMD EPYC), summing to 89 s.", "r²SCAN+rVV10 single point with band energies (10 atoms, 168 k-points, bands at 252 k-points): 19 s on 16 vCPUs (AMD EPYC).", "r²SCAN+rVV10 single point with density of states (10 atoms, 72 k-points, 576-point k-mesh for the density of states): 18 s on 16 vCPUs (AMD EPYC).", "r²SCAN+rVV10+SOC single point with density of states (10 atoms, 72 k-points, 576-point k-mesh for the density of states): 48 s on 16 vCPUs (AMD EPYC).", "Together these used 80 vCPU-minutes."]}}